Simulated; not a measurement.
{"formula": "MgAl2Te4", "space_group": "P-42m", "property": "refractive index and optical absorption", "method": {"name": "r²SCAN+rVV10 by independent particles, moved to HSE06's gap, without excitons, local fields, phonons or spin–orbit coupling", "program": "dft", "known_error": "In our tests on 54 crystals with direct gaps over 1.2 eV, it missed the refractive index measured below the gap by 3% on average, while Abbe numbers were about a quarter too high, and absorption near the edge was often only half the measured."}, "notes": ["If p, d or f levels of Te form a band edge, spin–orbit coupling mixes them, which can brighten a weak or forbidden transition, though not one that parity forbids, and can shrink the spread between polarisations.", "The onsets share the error of HSE06's gap. In our tests on 150 semiconductors to which it gave 1 to 4 eV, HSE06 missed the measured gap by 0.3 eV on average, and was up to about 1 eV too narrow in ionic ones.", "The remaining notes are on the crystal's structure and ground state.", "The gap in r²SCAN+rVV10 is typically 20 to 30% too narrow, by our tests.", "With spin–orbit coupling a gap in r²SCAN+rVV10 is usually too narrow, so it needn't be nearer the real one than the gap without."], "caution": "Some of these results are doubtful; see the notes after them.", "structure": {"cell": {"a": 5.962, "c": 6.309}, "sites": [["Mg", "1a", 0, 0, 0], ["Al", "2f", 0.5, 0, 0.5], ["Te", "4n", 0.2708, 0.2708, 0.2485]], "relaxed_in": "r²SCAN+rVV10", "starting_structure": "a calculated one from the Alexandria database"}, "values": {"refractive_index_at_long_wavelengths": 2.56, "electronic_permittivity": 6.54, "refractive_index_at_589_nm": 2.77, "refractive_index_at_589_nm_by_polarisation": {"across c": 2.78, "along c": 2.76}, "birefringence_at_long_wavelengths": 0.013, "birefringence_at_589_nm": 0.023, "abbe_number": null, "onset_of_direct_absorption_at_1_per_μm_eV": 2.5, "onset_above_band_gap_eV": 0.16, "onset_of_direct_absorption_at_10_per_μm_eV": 3.43, "direct_absorption_at_589_nm_per_μm": 0, "efficiency_of_an_ideal_solar_cell_0.5_μm_thick_by_direct_absorption_percent": 11.7}, "ground_state": {"method": "r²SCAN+rVV10", "program": "dft", "energy_above_hull_meV_per_atom": 17, "magnetic_order": "none"}, "notes_on_the_results": {"notes": ["Every transition is moved up by 0.34 eV, which makes the least direct gap 2.38 eV, as in HSE06. The band gap in HSE06 is 2.34 eV, and without phonons nothing is absorbed between the two.", "The transition across r²SCAN+rVV10's least direct gap, at A, is weak: its Kane energy 2|p|²/m is 0.11 eV, as a mean over polarisations (0.00 across c and 0.34 along c). Several states lie at each end, and the Kane energy is summed over those at one end. The first transition at that point whose mean Kane energy is 1 eV or more lies 0.54 eV higher.", "Some polarisation reaches 1 per μm at 2.47 eV, and at 2.62 eV all of them do, a spread of 0.16 eV. By axis, it is first reached at 2.47 eV across c and 2.62 eV along c.", "Up to 9 eV, the mean ε₂, smoothed by 0.1 eV, has a peak of 15 at 5.5 eV.", "The mean index rises by 0.2188 from 656 to 486 nm, for an Abbe number of 8.1, which doesn't count, since the crystal absorbs at or near those wavelengths.", "Sunlight (AM1.5G) offers 8.3 mA/cm² above the band gap of 2.34 eV, of which a film 500 nm thick on a mirror, with no reflection at its front, absorbs 6.2. With only the radiative loss of a perfect absorber with that gap, a film's efficiency would be 11.7%.", "Spin–orbit coupling, which is left out, narrows the least direct gap by 0.26 eV, and may move the onsets by as much.", "The remaining notes are on the crystal's structure and ground state.", "The crystal lies 17 meV per atom above another structure of this formula, one built by analogy with a form of ZnAl₂Te₄, in space group I-4."]}, "run_times": {"this_property": ["HSE06 single point with band energies (7 atoms, 54 k-points, bands at 4 k-points): 13 s on 16 vCPUs (AMD EPYC).", "r²SCAN+rVV10 single point with independent-particle optics (7 atoms, 5×5×5 k-mesh, 80 bands, k·p interpolation between the k-points): 45 s on 4 vCPUs (AMD EPYC).", "r²SCAN+rVV10 single point with independent-particle optics (7 atoms, 5×5×5 k-mesh, 1 k-point for the optics, 15 empty bands): 18 s on 4 vCPUs (AMD EPYC).", "Together these used 7.7 vCPU-minutes."]}}